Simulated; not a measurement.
{"step": "MoO2(NH)Br* → MoO2(NH)* + Br*", "face": "β-Mo₂N(001)", "about": "Part of a network of reactions for the thermal atomic layer deposition of Mo2N on itself. The slab was cut from the crystal at rev-vdW-DF2's lattice (a = 4.244, c = 7.987 Å), and is 10.3 Å thick, with its lowest 67% of atoms held and Mo and N outermost. In rev-vdW-DF2 it had the lowest surface energy of 12 endings with the film's own formula, of 8 low-index faces that aren't polar, each in its smallest cell. In rev-vdW-DF2's tests of this slab with Cl, CO and an adatom, a finer k-mesh than the energies' moved an energy of adsorption by up to 0.03 eV (1.3%), a wider cell (where the site was the same) by 0.01 eV (0.4%), and more held layers by 0.01 eV (0.6%), where the percentages are of those energies' mean size. In rev-vdW-DF2 3.5% of the bulk crystal's phonon modes are imaginary, down to 125i cm⁻¹, so it may distort, though this slab didn't. By that functional's static energies this ending would take up more N wherever the film is stable, so a lone fragment here binds to a face that would probably be partly covered. Vibrations are taken on a rigid slab, so by the reduced mass the stretch of a bond to one of its N, other than H's, can be a quarter or more too low. The film is taken to be this form of the crystal, though it may grow in another, or be amorphous.", "method": "Plane-wave PAW DFT in our DFT code. rev-vdW-DF2 made the structures and vibrations, from starts that learned potentials proposed, and r²SCAN+rVV10, optB88-vdW and RPBE are single points on those structures. optB88-vdW is close kin to rev-vdW-DF2, so their agreement shows little, and RPBE has no dispersion, so it binds large fragments too weakly. A star marks what is adsorbed. Each fragment is alone in its cell on a clean face, where a film that grows is crowded and rough. Energies are electronic, with no zero-point energy unless they say so. The slab is Mo72N36, with its lowest 72 atoms held, in a cell of 1.08 nm² by 25 Å, with a dipole correction. Its k-mesh is 2×2 shifted for structures and 3×3 shifted for energies, which are extrapolated from a Gaussian smearing of 0.2 eV. Each energy had a search for lower electronic states. rev-vdW-DF2's also tested for a magnet, and the other methods have spin only where it found one. Wavenumbers are with the slab held still, so by the reduced mass the stretch of a bond to one of its atoms is too low, by up to about half where that atom is much the lighter. Reactants and products are each at their lowest found, and apart, from runs that aren't among those timed here. Atoms count as bonded within 1.22 times the sum of their covalent radii plus 0.1 Å, and hollows of different stacking aren't told apart.", "search": "The learned potential PET-MAD began 18 scans and 40 guesses with the bonds half made, and refined the lowest, which it also tried at 24 other places. Another learned potential climbed from 32 copies of the lowest tops. DFT tried 2 of the lowest paths, and a lower one may exist. Moves between sites and conformers are taken to be faster than the step. One calculator jumped between all these structures, which is the likely cause of any warning on its trajectory's energy.", "known_errors": ["Against 15 barriers of small molecules on Ru, Rh, Ir and NiAl, derived from measurements (three are those of functionals that match molecular beams, one of them RPBE), the mean absolute error was 0.41 eV (46% of the mean size) in rev-vdW-DF2, 0.50 (55%) in r²SCAN+rVV10, 0.35 (39%) in optB88-vdW and 0.16 (18%) in RPBE. On average rev-vdW-DF2 put the 7 from the gas 0.56 eV (77%) too low, the 5 splittings on the surface 0.29 eV (31%) too low and the 3 recombinations 0.28 eV (22%) too high. In rev-vdW-DF2, 29 differences between them of over 0.2 eV (0.87 on average) were 58% off, and 86% had the right sign. So rev-vdW-DF2 missed our pass mark (0.2 eV and 25%, with differences under 50% off and 85% right in sign). RPBE met it. Trends between faces are barely tested. No measured case had a halogen, a precursor or a large ligand, or was on Mo or a silicide.", "In all 26 whole reactions that were checked against tabulated enthalpies (of metal halides, carbonyls and RuO₄), all four methods put the way from the gaseous precursor to the film too far uphill, by a mean 1.6 to 1.9 eV a molecule (47% to 57% of the mean size). Their spread doesn't show this error, and how it's shared among the steps is unknown.", "A random 162 steps were searched again on PET-MAD alone, about three times as hard and from another seed. In rev-vdW-DF2 its top was over 0.1 eV lower (about 14% of a typical barrier) in 24, and that much higher in 11. Only 10 of the lower ones were converged saddles that lead to the products, and those were at most 0.5 eV lower.", "As a test of the program alone, VASP made r²SCAN+rVV10 single points on the same structures for 1099 steps of smaller fragments without spin. Its barriers differed from our DFT code's by a mean 0.004 eV (0.6% of their mean size), and by at most 0.03."], "outcome": "The top is a saddle that was converged on DFT's forces, with a negative curvature along its mode. DFT relaxations from its two sides gave the structures before and after it. Those could stop at 0.05 eV/Å, so either may be a shelf and no true minimum.", "top_above_the_reactants_eV": {"rev-vdW-DF2": 0.08, "r²SCAN+rVV10": 0.07, "optB88-vdW": 0.07, "RPBE": 0.08, "range": "0.01 eV, of values near zero (0.01 eV without RPBE)"}, "reaction_energy_eV": {"rev-vdW-DF2": -0.07, "r²SCAN+rVV10": 0.01, "optB88-vdW": -0.06, "RPBE": -0.04, "range": "0.08 eV, of values near zero (0.08 eV without RPBE)", "signs": "too near zero to tell"}, "rates": {"about": "By transition-state theory, at kT/h over the highest in free energy of the top and the two sides, with no tunnelling, diffusion or count of equivalent paths. Where two fragments meet, a constant is per site, and is to be multiplied by both coverages. The adsorbate's atoms vibrate harmonically on a rigid slab, with imaginary modes and those under 50 cm⁻¹ raised to that, which understates the entropy of what is loosely bound.", "°C": [200, 300, 400], "forward": {"rev-vdW-DF2_zero_point_change_to_the_top_eV": -0.01, "rev-vdW-DF2_prefactor_over_the_top_at_300_°C_per_s": "4.5e+12", "log10_rate_constant_per_s": {"rev-vdW-DF2": [11.9, 12.1, 12.2], "r²SCAN+rVV10": [12.0, 12.1, 12.2], "optB88-vdW": [12.1, 12.2, 12.3], "RPBE": [11.9, 12.1, 12.2], "range": [0.2, 0.1, 0.1], "range_without_RPBE": [0.2, 0.1, 0.1]}}, "backward": {"rev-vdW-DF2_zero_point_change_to_the_top_eV": 0.01, "rev-vdW-DF2_prefactor_over_the_top_at_300_°C_per_s": "7.7e+11", "log10_rate_constant_per_s": {"rev-vdW-DF2": [10.2, 10.5, 10.7], "r²SCAN+rVV10": [11.1, 11.2, 11.3], "optB88-vdW": [10.4, 10.7, 10.9], "RPBE": [10.5, 10.7, 10.9], "range": [0.9, 0.7, 0.6], "range_without_RPBE": [0.9, 0.7, 0.6]}}}, "in_rev-vdW-DF2": {"apart": {"MoO2(NH)Br*": "Mo to 4 Mo; Br to 1 Mo; N to 1 Mo; O to 1 Mo (×2)", "MoO2(NH)*": "Mo to 4 Mo; N to 1 Mo; O to 1 Mo (×2)", "Br*": "Br to 4 Mo"}, "along_the_path": {"before": {"eV_against_the_top_on_the_structures_mesh": -0.09, "parting_Mo1–Br2_Å": 2.77, "bonded": "Mo to 4 Mo; Br to 1 Mo; N to 1 Mo; O to 1 Mo (×2)"}, "top": {"eV_against_the_top_on_the_structures_mesh": 0.0, "parting_Mo1–Br2_Å": 3.32, "bonded": "Mo to 4 Mo; Br to 1 Mo; N to 1 Mo; O to 1 Mo (×2)"}, "after": {"eV_against_the_top_on_the_structures_mesh": -0.11, "parting_Mo1–Br2_Å": 4.19, "bonded": "Mo to 4 Mo; Br to 3 Mo; N to 1 Mo; O to 1 Mo (×2)"}}, "at_the_top": {"bonds_to_the_slab_Å": {"Mo1–Mo(s)": [2.71, 2.72, 2.74, 3.12], "Br2–Mo(s)": [2.6], "N3–Mo(s)": [1.99], "O5–Mo(s)": [1.97], "O6–Mo(s)": [1.99]}, "own_bonds_Å": {"Mo1–N3": 1.96, "N3–H4": 1.02, "Mo1–O5": 1.89, "Mo1–O6": 1.83}, "bader_charge_e": -1.77, "bader_charges_e": {"Mo1": 1.52, "Br2": -0.53, "N3": -1.2, "H4": 0.37, "O5": -1.0, "O6": -0.93}, "work_function_eV": {"clean": 4.15, "with_it": 4.5}, "d_band_centre_of_the_bonded_atoms_when_clean_eV": -0.3, "largest_move_of_a_slab_atom_Å": 0.22, "wavenumbers_cm-1": "47i 49 110 134 154 212 227 239 314 394 411 464 490 647 681 702 781 3406", "structure_Å": "Mo1 0.00 0.00 1.69; Br2 2.29 2.38 2.05; N3 -1.05 1.64 1.88; H4 -1.14 2.41 2.55; O5 1.57 -1.04 1.83; O6 -1.30 -1.28 1.74; Mo(s) 1.65 1.66 -0.37; Mo(s) -1.35 -1.32 -0.25; Mo(s) 1.59 -1.29 -0.13; Mo(s) -1.29 1.59 -0.10"}}, "doubts": ["Some of these results are doubtful; see the notes after them."], "notes_on_the_results": {"doubts": ["MoO2(NH)Br* had the program's warning on its electronic state: density in vacuum.", "The top had the program's warning on its electronic state: density in vacuum."]}, "run_times": ["a search for a fragment's poses with the learned potential PET-MAD (114 atoms): 2,132 s on 16 vCPUs (Intel Xeon).", "a search for a step's saddles with the learned potential PET-MAD (114 atoms): 1,103 s on 16 vCPUs (Intel Xeon).", "rev-vdW-DF2 search for a saddle and its ends in our DFT code, with the learned potential PET-MAD choosing the steps (114 atoms): 856 s on 16 vCPUs (AMD EPYC).", "rev-vdW-DF2 relaxation of a slab in our DFT code (108 atoms): 56 s on 16 vCPUs (AMD EPYC).", "rev-vdW-DF2 single point on a slab in our DFT code, with a search for lower electronic states, 3 runs (108 to 114 atoms): 35 to 474 s each on 16 vCPUs (AMD EPYC, Intel Xeon).", "r²SCAN+rVV10 single point on a slab in our DFT code, with a search for lower electronic states, 2 runs (108 to 114 atoms): 170 to 332 s each on 16 vCPUs (AMD EPYC, Intel Xeon).", "optB88-vdW single point on a slab in our DFT code, with a search for lower electronic states, 2 runs (108 to 114 atoms): 100 to 247 s each on 16 vCPUs (AMD EPYC, Intel Xeon).", "RPBE single point on a slab in our DFT code, with a search for lower electronic states, 2 runs (108 to 114 atoms): 76 to 180 s each on 16 vCPUs (AMD EPYC, Intel Xeon).", "searches for saddles and their ends with a learned potential, and not DFT (114 atoms): 45 s on one shared H100.", "rev-vdW-DF2 force constants of an adsorbate by finite differences in our DFT code (114 atoms): 1,505 s on 16 vCPUs (Intel Xeon)."]}